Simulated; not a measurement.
{"formula": "FePS3", "space_group": "C2/m", "property": "the band gap in LAK, TASK, mTASK or HLE17, semilocal stand-ins for a hybrid", "method": {"name": "a meta-GGA made for gaps, starting from the crystal as relaxed in r²SCAN+rVV10", "program": "VASP 6.6.1", "settings": {"functional": "mTASK"}, "run_in": "mTASK", "in_general": "Each meta-GGA is self-consistent on the ground state's structure and magnetic order, without spin–orbit coupling. Against measured gaps, our mean signed errors for s–p semiconductors and for insulators over 4.5 eV were: TASK +0.1 and −0.5 eV, mTASK +0.4 and +0.5, LAK −0.2 and −2.4, HLE17 −0.3 and −1.7, and r²SCAN −0.6 and −2.5. All were low for oxides with empty d shells, and TASK averaged −0.7 in oxides and fluorides. VASP gives the levels, and our own scripts find the band edges. Any check in GPAW calls Libxc through a wrapper of our own for LAK and HLE17, and makes some of its PAW files afresh."}, "structure": {"cell": {"a": 5.864, "b": 10.304, "c": 6.692, "beta": 107.13}, "sites": [["Fe", "4g", 0, 0.1762, 0], ["P", "4i", 0.4473, 0, 0.8291], ["S", "4i", 0.2381, 0, 0.2394], ["S", "8j", 0.2467, 0.3336, 0.2481]], "relaxed_in": "r²SCAN+rVV10", "starting_structure": "a measured one from the Crystallography Open Database"}, "values": {"band_gap_in_mTASK_in_eV": 1.4, "excess_of_the_least_direct_gap_over_the_band_gap_in_mTASK_in_eV": 0.11}, "notes_on_the_results": {"notes": ["Band gap in mTASK, by VASP, on the structure and in the magnetic order that r²SCAN+rVV10 gave: 1.40 eV, indirect. The least direct gap is 1.51 eV. That is in the zone of the magnetic cell, which is twice as large as the crystal's primitive cell and folds its bands.", "Band gap in r²SCAN+rVV10 itself, by our DFT code in the ground state: 0.59 eV, direct.", "Moments within atomic spheres in mTASK: Fe 3.62 μB (r²SCAN+rVV10 has 3.43)."]}, "run_times": {"this_calculation": ["VASP, mTASK ground state and band-edge search, including its r²SCAN start (20 atoms, 48 k-points, spin-polarised): 93 min on 16 vCPUs (AMD EPYC)."]}}